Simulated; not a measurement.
{"formula": "Mn2RhIr6", "space_group": "C2/m", "property": "plasma frequency and Fermi velocity", "method": {"name": "r²SCAN", "program": "The DFT code and BoltzTraP2 26.3.1", "known_error": "In our tests on 28 metals, its plasma frequencies missed the measured ones by 13% in the median and were mostly too high, most of all in the magnets Fe and FeSn, at 1.7 and 2.6 times the measured."}, "notes": ["BoltzTraP2 interpolated the bands from 14054 irreducible k-points. The sums over the Fermi surface are at 300 K, without spin–orbit coupling. The plasma frequency is Drude's, unscreened. All electrons are taken to have one mean free path λ, which isn't calculated. Correlations that make electrons heavier are left out.", "These are the figures of the magnetic order that is given, and can change much with that order.", "The remaining notes are on the crystal's structure and ground state.", "r²SCAN can give a metal moments that are too large, or that the real one lacks, and can choose the wrong order."], "structure": {"cell": {"a": 11.518, "b": 3.802, "c": 6.067, "beta": 108.76}, "sites": [["Mn", "4i", 0.4446, 0, 0.6712], ["Rh", "2a", 0, 0, 0], ["Ir", "4i", 0.1097, 0, 0.6592], ["Ir", "4i", 0.2229, 0, 0.3295], ["Ir", "4i", 0.3319, 0, 0.003]], "relaxed_in": "r²SCAN", "starting_structure": "a calculated one from the Alexandria database"}, "values": {"plasma_frequency_eV": 3.09, "rms_fermi_velocity_1e5_m_per_s": 2.4, "resistivity_times_mean_free_path_1e-16_ohm_m2": 13.8, "lowest_plasma_frequency_eV": 2.9, "highest_plasma_frequency_eV": 3.3, "resistivity_times_mean_free_path_along_best_axis_1e-16_ohm_m2": 12.4, "resistivity_times_mean_free_path_along_worst_axis_1e-16_ohm_m2": 15.1}, "ground_state": {"method": "r²SCAN", "program": "dft", "energy_above_hull_meV_per_atom": 27, "magnetic_order": "antiferromagnetic"}, "notes_on_the_results": {"notes": ["The plasma frequency is 3.30 eV along b, 3.07 at 17° from the normal to the bc plane and 2.90 at 17° from c, with a root mean square of 3.09. On their own k-mesh, these sums have 0.89 states per eV and atom at the Fermi level.", "The resistivity times λ is 12.4 × 10⁻¹⁶ Ω m² along b, 14.1 at 19° from the normal to the bc plane and 15.1 at 19° from c, with a harmonic mean of 13.8."]}, "run_times": {"this_property": ["r²SCAN single point with band energies, 70 runs (18 atoms, 432 k-points, spin-polarised): from 49 s (bands at 85 k-points) to 2.4 min (bands at 320 k-points) on 16 vCPUs (AMD EPYC), summing to 95 min.", "BoltzTraP2, band interpolation and Boltzmann transport, 4 runs (18 atoms, 26 bands): from 5 s (85 irreducible k-points) to 15 s (1,675 irreducible k-points) on 4 vCPUs (Intel Xeon), summing to 31 s.", "BoltzTraP2, band interpolation and Boltzmann transport, 2 runs (18 atoms, 26 bands): 59 s (4,730 irreducible k-points) and 12 min (14,054 irreducible k-points) on 32 vCPUs.", "Together these used 32 vCPU-hours."]}}